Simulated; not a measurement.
{"formula": "RbAgRuCl6", "space_group": "C2", "property": "relaxed structure and formation energy", "method": {"name": "r²SCAN+rVV10", "program": "dft"}, "notes": ["A learned potential took the relaxation's first steps, and DFT finished it. No distortion of lower symmetry was looked for, except any that an order of spins or orbitals brings, so the crystal may be unstable against one.", "The hull is built from a list of measured and predicted phases of these elements, in the same method. Most of those were relaxed by a learned potential and then loosely by DFT, which in a few left the potential's cell as it was.", "In our tests the cohesive energies of 22 transition metals missed by 0.4 eV per atom on average, and a compound carries its elements' errors in proportion.", "A label such as Rb1 counts that element's sites, in the structure's order.", "The formation energy is relative to bcc Rb, fcc Ag, hcp Ru and Cl₂ molecules.", "Our list of phases has no other structure of this formula, so none was compared.", "Without a U, the gap in r²SCAN+rVV10 of a compound with moments on an open d shell can be several times too narrow.", "The calculation leaves out spin–orbit coupling, which is strong on Ru, and can change or remove the moments, and with them the order and any gap.", "r²SCAN+rVV10 can choose the wrong magnetic order, or give one to a crystal that really has none."], "caution": "Some of these results are doubtful; see the notes after them.", "values": {"formation_energy_eV_per_atom": -1.107, "energy_above_hull_meV_per_atom": 56, "cohesive_energy_eV_per_atom": 3.17, "band_gap_eV": 0.2, "gap_is_direct": false, "least_direct_gap_eV": 0.22, "density_g_per_cm3": 3.42, "volume_Å3_per_atom": 27.38, "magnetic_order": "ferromagnetic", "kind_of_order_is_decided_in_this_method": false, "net_moment_μB_per_formula_unit": 2.0, "dimensions_of_bonding": 3, "is_polar": true, "nearest_neighbours_Å": {"Ru–Cl": 2.31, "Ag–Cl": 2.59, "Rb–Cl": 3.24}, "neighbours": {"Rb1": "8 Cl at 3.24 to 3.38 Å", "Rb2": "10 Cl at 3.45 to 3.60 Å", "Ag": "6 Cl at 2.59 to 2.78 Å [AgCl₆ trigonal prism]", "Ru": "6 Cl at 2.31 to 2.37 Å [RuCl₆ octahedron, angles 88 to 94°]", "Cl1, Cl2 and Cl6": "1 Ru at 2.35 to 2.37 Å, 1 Ag at 2.73 to 2.78 Å (Ru–Cl–Ag 83 to 96°) and 2 Rb at 3.32 to 3.60 Å", "Cl3, Cl4 and Cl5": "1 Ru at 2.31 to 2.34 Å, 1 Ag at 2.59 to 2.77 Å (Ru–Cl–Ag 83 to 137°) and 1 Rb at 3.24 to 3.53 Å"}, "shortest_distances_of_other_pairs_Å": {"Ag–Ru": 3.42}, "lowest_mixture_of_other_formulas": [{"formula": "Ag2RuCl6", "space_group": "R-3", "share_of_atoms": 0.5, "formation_energy_eV_per_atom": -0.749, "structure_is_by_analogy": true}, {"formula": "Rb2RuCl6", "space_group": "I4/mmm", "share_of_atoms": 0.5, "formation_energy_eV_per_atom": -1.579, "structure_is_by_analogy": true}], "energy_above_that_mixture_meV_per_atom": 56}, "structure": {"cell": {"a": 13.304, "b": 11.274, "c": 6.898, "beta": 107.69}, "sites": [["Rb", "2a", 0, 0, 0], ["Rb", "2b", 0, 0.429, 0.5], ["Ag", "4c", 0.2416, 0.6269, 0.2034], ["Ru", "4c", 0.2478, 0.224, 0.2591], ["Cl", "4c", 0.1181, 0.1671, 0.4125], ["Cl", "4c", 0.1199, 0.2499, 0.942], ["Cl", "4c", 0.1221, 0.6971, 0.432], ["Cl", "4c", 0.1236, 0.7731, 0.8943], ["Cl", "4c", 0.2229, 0.4179, 0.3445], ["Cl", "4c", 0.2359, 0.5262, 0.8327]], "relaxed_in": "r²SCAN+rVV10", "before_relaxation": {"source": "a calculated one from the Alexandria database", "space_group": "P312", "cell": {"a": 6.8, "c": 7.056}, "sites": [["Rb", "1a", 0, 0, 0], ["Ag", "1d", "1/3", "2/3", 0.5], ["Ru", "1f", "2/3", "1/3", 0.5], ["Cl", "6l", 0.3905, 0.0431, 0.6912]]}}, "notes_on_the_results": {"notes": ["The crystal's relaxation began in space group P312 with 9 atoms in the primitive cell, and didn't keep that symmetry.", "Through its 6 Cl, Ag shares a face with 1 Ru, an edge with 1 Ru, and a corner with 1 Ru. Through its 6 Cl, Ru shares a face with 1 Ag, an edge with 1 Ag, and a corner with 1 Ag. That count leaves out Rb.", "The magnetic order is undecided, since an order that lay near or below parallel spins in rougher runs has no final run on this structure.", "The band gap is indirect, from a point near k = (0.74, 0.01, 0.24) to the zone-boundary point k = (1, 0, 0). At their nearest, the two edges' k-points lie 0.23 Å⁻¹ apart. Both edges of the gap belong to the minority spin. The least direct gap within one spin lies at a point near k = (0.83, 0, 0.18). Here k is in the reciprocal axes of the conventional cell."], "on_the_method": {"known_error": "On compounds with a large volume per atom in our tests, it missed measured formation enthalpies by 0.06 eV per atom and volumes by 1.7% on average. Its competing phases and elements may have used any of our builds. Put on one zero, their energies agreed within 0.13 meV per atom in nine of ten, but about one magnetic run in fifty ended in another state."}}, "run_times": {"relaxation_and_ground_state": ["The learned potential PET-MAD, first guess at the structure, which DFT may not use (9 atoms): 12 s on 4 vCPUs (AMD EPYC).", "r²SCAN+rVV10 single point, 10 runs (9 atoms): from 5 s (81 k-points, light settings) to 35 s (150 k-points, spin-polarised) on 4 vCPUs, summing to 3.1 min.", "r²SCAN+rVV10 single point, 25 runs (spin-polarised): from 5 s (9 atoms, 192 k-points, light settings) to 2.1 min (36 atoms, 48 k-points) on 16 vCPUs, summing to 13 min.", "r²SCAN+rVV10 relaxation, 9 runs (spin-polarised): from 10 s (9 atoms, 192 k-points, 2 steps) to 5.3 min (36 atoms, 18 k-points, 29 steps) on 16 vCPUs, summing to 11 min.", "r²SCAN+rVV10 single point with band energies, 3 runs (18 atoms, 90 k-points, spin-polarised): from 28 s (bands at 37 k-points) to 60 s (bands at 89 k-points) on 16 vCPUs (AMD EPYC), summing to 2.3 min.", "Together these used 7.1 vCPU-hours."]}}